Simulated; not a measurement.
{"formula": "Mn3Ir4Al", "space_group": "Pmmm", "property": "Mössbauer parameters", "of": {"nucleus": "193Ir"}, "method": {"name": "r²SCAN", "program": "dft", "known_error": "These runs use the DFT code's usual PAW data, as the ground state did."}, "notes": ["The hyperfine field rests on the calculated magnetic order, leaves out its orbital and dipolar parts, which can be as large, and isn't given as a value. It has hardly been tested at this nucleus, and may be several times off.", "Spin–orbit coupling is left out, which can move the gradients at and beside Ir. In our tests it moved some heavy elements' by next to nothing, and Bi's in Bi₂Se₃ by over half.", "The gradients are those of the magnetic state, whose order, uneven filling of the orbitals or slight distortion can give a site a gradient or an asymmetry that the structure's symmetry forbids.", "The remaining notes are on the crystal's structure and ground state.", "r²SCAN can give a metal moments that are too large, or that the real one lacks, and can choose the wrong order.", "r²SCAN's large moments on Mn made several metals' volumes over 5% too large in our tests."], "caution": "Some of these results are doubtful; see the notes after them.", "structure": {"cell": {"a": 3.042, "b": 4.258, "c": 8.534}, "sites": [["Mn", "1a", 0, 0, 0], ["Mn", "2r", 0, 0.5, 0.2488], ["Ir", "1f", 0.5, 0.5, 0], ["Ir", "1h", 0.5, 0.5, 0.5], ["Ir", "2s", 0.5, 0, 0.2566], ["Al", "1c", 0, 0, 0.5]], "relaxed_in": "r²SCAN", "starting_structure": "a calculated one from the Alexandria database"}, "values": {"sites": {"Ir1": {"isomer_shift_mm_per_s": 0.14, "quadrupole_splitting_mm_per_s": -0.53, "Vzz_1e21_V_per_m2": -3.3, "asymmetry": 0.45, "Vzz_axis": "along a", "contact_hyperfine_field_T": null}, "Ir2": {"isomer_shift_mm_per_s": -0.18, "quadrupole_splitting_mm_per_s": -0.98, "Vzz_1e21_V_per_m2": -6.02, "asymmetry": 0.59, "Vzz_axis": "along c", "contact_hyperfine_field_T": null}, "Ir3": {"isomer_shift_mm_per_s": -0.07, "quadrupole_splitting_mm_per_s": -0.31, "Vzz_1e21_V_per_m2": -1.84, "asymmetry": 0.8, "Vzz_axis": "along a", "contact_hyperfine_field_T": null}}, "mean_isomer_shift_mm_per_s": -0.05}, "ground_state": {"method": "r²SCAN", "program": "dft", "energy_above_hull_meV_per_atom": 41, "magnetic_order": "antiferromagnetic"}, "notes_on_the_results": {"notes": ["The parameters are for atoms at rest. Velocities are for the γ ray of 73 keV. The splitting has the sign of eQVzz, for the ground level's tabulated quadrupole moment Q of +751 mb (Stone, IAEA, INDC(NDS)-0833, 2021). A site's number counts its element's sites in the structure's order.", "At Ir1, a coarser mesh of k-points changes the quadrupole splitting by 0.10 mm/s.", "At Ir1 the calculation gives a contact hyperfine field of size 156.2 T.", "At Ir2 the calculation gives a contact hyperfine field of zero.", "At Ir3 the calculation gives a contact hyperfine field of size 110.0 T.", "By Löwdin's projections in the DFT code, Ir1's d orbitals hold 8.15 electrons, and dxy + dx²−y² − (dxz + dyz)/2 − dz² is 0.00, with z along the axis of Vzz; Ir2's d orbitals hold 8.15 electrons, and dxy + dx²−y² − (dxz + dyz)/2 − dz² is +0.04, with z along the axis of Vzz; Ir3's d orbitals hold 8.16 electrons, and dxy + dx²−y² − (dxz + dyz)/2 − dz² is −0.01, with z along the axis of Vzz. These counts move charge from anions to cations, so they compare only between sites with like neighbours, and to about 0.03 electron. A positive imbalance makes Vzz more positive, but uneven p orbitals, which aren't counted, often outweigh it.", "The isomer shift is against Ir metal, from the density at the nucleus by a straight line that is fitted to the measured shifts of 7 sites. So few sites make the known error itself unsure, and five of them are complex ions, which we calculated in salts of our own choice.", "The remaining notes are on the crystal's structure and ground state.", "The crystal's relaxation moved far from the starting structure."]}, "run_times": {"this_property": ["r²SCAN single point with electric field gradients (16 atoms, 864 k-points, spin-polarised): 89 s on 16 vCPUs (Intel Xeon).", "r²SCAN single point with electric field gradients on a coarser k-mesh as a check (16 atoms, 384 k-points, spin-polarised): 64 s on 16 vCPUs (Intel Xeon).", "r²SCAN single point (16 atoms, 384 k-points, spin-polarised): 62 s on 16 vCPUs (AMD EPYC).", "Together these used 57 vCPU-minutes."]}}